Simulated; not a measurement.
{"material": "P4/nmm TaMoN(001) on P4/mmm NbRu(101)", "family": "joints between two conductors", "design": {"substrate": "NbRu", "film": "TaMoN", "fit": 1}, "method": "One abrupt interface between two stoichiometric slabs in vacuum, at 0 K, with the film strained to the substrate. Indices are on the axes of each space group's standard setting. Each crystal was relaxed beforehand in r²SCAN+rVV10 in VASP. The learned potential PET-MAD ranked its faces and endings, and with D3 chose the arrangement, and but for magnetic metals and some other magnets set the film's thinning and inner displacements and each slab's far face, which DFT holds as they are. r²SCAN+rVV10 in our DFT code (PAW, 480 eV, dipole correction) relaxed up to 6 Å on each side of the interface, and the same atoms of each slab alone, for up to three pairs of endings. The values are those of the pair with the highest work of separation less the cost of its two cuts, which is the potential's less what the bare slabs gain in DFT.", "check_against_measurements": {"summary": "The works were compared with published values for 30 pairs. The 6 pairs of solid elements, whose values rest on estimated surface energies, were 0.27 J/m² off (root mean square), but the 24 of a metal on a carbide, nitride or boride, mostly measured as liquid drops and then raised by 28% (the median by which the solid metals' calculated surface energies exceed their liquids' measured surface tensions), were 1.3 J/m² too high on average, and their differences hardly beat predicting none (1.15 against 1.26 J/m²). The work functions of 41 faces, nearly all of elements, were 0.31 eV off, and 0.11 eV too low on average. Works between other compounds, and the distance, are unchecked. About a fifth of the library was added after this comparison: most of its magnets, ordered alloys and semimetals, every crystal of over 24 atoms, and those with Pr, Nd or a noble gas.", "properties": {"work of separation": {"bar": "missed, with an error in a change of 1.18 J/m², against a bar of 0.45 and 1.44 for predicting no change", "least_change_taken_as_resolved": "1.45 J/m²"}, "contact potential": {"bar": "missed, with an error in a change of 0.41 eV, against a bar of 0.30 and 0.82 for predicting no change", "least_change_taken_as_resolved": "0.45 eV"}}}, "warnings": ["Nothing tests how far the two crystals would react in time, or whether this interface could be grown. Other faces, endings or oxygen contents can give very different values."], "substrate": {"formula": "NbRu", "space_group": "P4/mmm", "lattice_lengths_A": [3.039, 3.039, 3.399], "face": "(101)", "cells_in_the_ending": 1, "outer_planes_before_relaxing": "NbRu, NbRu at 2.3 Å", "on_the_relaxed_bare_face": "each element's outermost atom lies at a depth of 0.0 Å for Nb and 0.2 Å for Ru", "bare_work_function_eV": 4.51}, "film": {"formula": "TaMoN", "space_group": "P4/nmm", "lattice_lengths_A": [3.072, 3.072, 7.81], "face": "(001)", "cells_in_the_ending": 1, "outer_planes_before_relaxing": "N, Ta at 0.3 Å, Mo at 2.2 Å", "on_the_relaxed_bare_face": "each element's outermost atom lies at a depth of 0.0 Å for N, 0.4 Å for Ta and 2.2 Å for Mo", "note": "The lattice lengths are the unstrained crystal's, and the bare levels the strained film's.", "bare_work_function_eV": 2.71}, "fit": "3 cells of TaMoN(001) on 2 of NbRu(101), with [100] along [010], in 27.7 Å² and 60 atoms; the film is strained by −1.1% and −1.1% in the plane and +0.8% along its normal", "values": {"work_of_separation_J_per_m2": 3.65, "shortest_distance_across_A": 2.17, "contact_potential_eV": -1.79}, "standard_errors": {}, "definitions": {"work_of_separation_J_per_m2": "The energy to part the interface into two relaxed slabs, with the film still strained.", "shortest_distance_across_A": "The shortest distance between an atom of the substrate and one of the film.", "contact_potential_eV": "The film's work function less the substrate's, on the bare faces that join."}, "search": ["the learned potential PET-MAD, with D3's dispersion, relaxed 32 placings, and has a work of separation of 3.52 J/m² for this one", "NbRu ends, before relaxing and in one cell of its face, in NbRu, NbRu at 2.3 Å", "TaMoN ends, before relaxing and in one cell of its face, in N, Ta at 0.3 Å, Mo at 2.2 Å"], "other_endings": [], "bonding": "shortest distance across 2.17 Å (N–Nb, the film's atom first); contacts within 1.17 times their covalent radii and 0.7 Å of both atoms' shortest: N–Nb 7.2 per nm² at 2.17–2.18 Å, Ta–Ru 10.8 per nm² at 2.80–3.09 Å", "structure": {"cell_A": [[3.039, 0.0, 0.0], [0.0, 9.118, 0.0], [0.0, 0.0, 40.96]], "symbols": "Nb Ru Nb Ru Nb Ru Nb Ru Nb Ru Nb Ru Nb Ru Nb Ru Nb Ru Nb Ru Nb Ru Nb Ru N Ta Mo Mo Ta N N Ta Mo Mo Ta N N Ta Mo Mo Ta N N Ta Mo Mo Ta N N Ta Mo Mo Ta N N Ta Mo Mo Ta N", "substrate_atoms": 24, "positions_from_the_learned_potential_A": [[0.0, 3.11, 6.79], [1.53, 0.83, 7.02], [0.0, 0.82, 9.09], [1.52, 3.11, 9.0], [0.0, 3.04, 11.33], [1.52, 0.76, 11.33], [0.0, 0.21, 13.52], [1.52, 2.52, 13.62], [0.0, 2.5, 15.71], [1.53, 0.19, 15.88], [0.01, 0.36, 18.3], [1.53, 2.5, 17.71], [0.0, 7.66, 6.79], [1.53, 5.39, 7.02], [0.0, 5.38, 9.09], [1.52, 7.67, 9.0], [0.0, 7.6, 11.33], [1.52, 5.32, 11.33], [0.01, 4.87, 13.53], [1.52, 7.07, 13.76], [0.01, 7.07, 16.01], [1.53, 4.8, 15.86], [0.01, 4.65, 18.29], [1.53, 7.06, 18.01], [1.52, 5.54, 34.17], [0.01, 7.06, 33.81], [1.52, 5.54, 31.96], [0.0, 7.06, 30.46], [1.53, 5.55, 28.62], [0.01, 7.07, 28.28], [1.53, 5.55, 26.35], [0.01, 7.07, 26.0], [1.52, 5.51, 24.17], [0.0, 7.06, 22.76], [1.53, 5.6, 20.75], [0.01, 7.06, 20.67], [1.52, 2.5, 34.17], [0.01, 4.02, 33.81], [1.52, 2.5, 31.96], [0.0, 4.02, 30.46], [1.53, 2.51, 28.62], [0.01, 4.03, 28.28], [1.53, 2.51, 26.35], [0.01, 4.03, 26.0], [1.52, 2.51, 24.14], [0.0, 3.99, 22.58], [1.53, 2.51, 20.43], [0.01, 4.08, 20.4], [1.52, 8.58, 34.17], [0.01, 0.98, 33.81], [1.52, 8.58, 31.96], [0.0, 0.98, 30.46], [1.53, 8.59, 28.62], [0.01, 0.99, 28.28], [1.53, 8.59, 26.35], [0.01, 0.99, 26.0], [1.52, 8.62, 24.17], [0.0, 1.02, 22.58], [1.53, 8.53, 20.75], [0.01, 0.94, 20.4]], "relaxed_positions_A": [[0.0, 3.11, 6.79], [1.53, 0.83, 7.02], [0.0, 0.82, 9.09], [1.52, 3.11, 9.0], [0.0, 3.04, 11.33], [1.52, 0.76, 11.33], [0.0, 0.15, 13.49], [1.52, 2.48, 13.59], [0.0, 2.45, 15.65], [1.52, 0.17, 15.87], [0.0, 0.36, 18.26], [1.52, 2.47, 17.71], [0.0, 7.66, 6.79], [1.53, 5.39, 7.02], [0.0, 5.38, 9.09], [1.52, 7.67, 9.0], [0.0, 7.6, 11.33], [1.52, 5.32, 11.33], [-0.0, 4.88, 13.52], [1.52, 7.04, 13.82], [0.0, 7.03, 16.04], [1.52, 4.75, 15.85], [0.0, 4.56, 18.27], [1.52, 7.02, 18.03], [1.52, 5.51, 34.16], [0.0, 7.03, 33.79], [1.52, 5.51, 31.94], [-0.0, 7.03, 30.44], [1.52, 5.52, 28.6], [0.0, 7.04, 28.26], [1.52, 5.52, 26.33], [0.0, 7.04, 25.98], [1.52, 5.49, 24.14], [0.0, 7.04, 22.75], [1.52, 5.58, 20.74], [0.0, 7.03, 20.66], [1.52, 2.47, 34.16], [0.0, 3.99, 33.79], [1.52, 2.47, 31.94], [-0.0, 3.99, 30.44], [1.52, 2.48, 28.6], [0.0, 4.0, 28.26], [1.52, 2.48, 26.33], [0.0, 4.0, 25.98], [1.52, 2.48, 24.11], [0.0, 3.97, 22.56], [1.52, 2.47, 20.51], [0.0, 4.04, 20.38], [1.52, 8.55, 34.16], [0.0, 0.95, 33.79], [1.52, 8.55, 31.94], [-0.0, 0.96, 30.44], [1.52, 8.56, 28.6], [0.0, 0.96, 28.26], [1.52, 8.56, 26.33], [0.0, 0.96, 25.98], [1.52, 8.59, 24.14], [0.0, 0.98, 22.56], [1.52, 8.49, 20.74], [0.0, 0.9, 20.38]], "largest_force_eV_per_A": 0.07}, "run_times": ["structure search with the learned potential PET-MAD and D3 (60 atoms): 108 s on 16 vCPUs (AMD EPYC).", "r²SCAN+rVV10 relaxation of a slab in our DFT code, 3 runs (24 to 60 atoms): 45 to 109 s each on 16 vCPUs (AMD EPYC, Intel Xeon).", "r²SCAN+rVV10 single point of a slab in our DFT code, 3 runs (24 to 60 atoms): 35 to 151 s each on 16 vCPUs (Intel Xeon)."]}